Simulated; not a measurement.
{"formula": "ZnMnO3", "space_group": "C2/m", "property": "effective masses", "method": {"name": "r²SCAN+U without spin–orbit coupling or phonons, as the bare bands' conductivity masses, averaged over each edge's carriers at 300 K", "program": "The DFT code and BoltzTraP2 26.3.1", "known_error": "We have no test on magnets, whose masses depend strongly on the functional and the U."}, "notes": ["A carrier's mass is the harmonic mean over directions.", "The distance to the next band is the least at one k-point, among the states within 0.1 eV of the edge.", "The moments are held in their order, which a real crystal may have lost at 300 K. Another order, even of nearly the same energy, can halve or double a heavy mass.", "These masses can depend strongly on the U, and with the same U two codes differed by a quarter in one of our tests. Real carriers in such a crystal may hop as small polarons, which are left out.", "The remaining notes are on the crystal's structure and ground state.", "In our tests on oxides, the gap in r²SCAN with a U missed measured ones by 0.5 eV on average, and was about as often too wide as too narrow.", "r²SCAN+U can choose the wrong magnetic order, or give one to a crystal that really has none."], "structure": {"cell": {"a": 4.831, "b": 8.931, "c": 4.918, "beta": 105.41}, "sites": [["Zn", "4g", 0, 0.1464, 0], ["Mn", "4h", 0, 0.3407, 0.5], ["O", "4i", 0.29, 0, 0.2765], ["O", "8j", 0.2439, 0.196, 0.7292]], "relaxed_in": "r²SCAN+U (U = 1.7 eV on Mn)", "starting_structure": "a calculated one from the Alexandria database"}, "values": {"electron_mass_mₑ": 2.7, "electron_masses_by_direction_mₑ": {"at 4° from [101]": 1.8, "along b": 3.2, "at 5° from [10−1]": 3.7}, "electron_density_of_states_mass_mₑ": 7.3, "effective_density_of_conduction_states_at_300_K_per_cm3": 4.9e+20, "distance_to_the_next_conduction_band_of_its_spin_eV": 0.0, "hole_mass_mₑ": 2.2, "hole_masses_by_direction_mₑ": {"at 12° from [10−1]": 1.2, "at 11° from [101]": 3.2, "along b": 4.6}, "hole_density_of_states_mass_mₑ": 2.3, "effective_density_of_valence_states_at_300_K_per_cm3": 8.9e+19, "distance_to_the_next_valence_band_of_its_spin_eV": 0.21}, "ground_state": {"method": "r²SCAN+U", "program": "dft", "energy_above_hull_meV_per_atom": 97, "magnetic_order": "antiferromagnetic"}, "notes_on_the_results": {"notes": ["The magnetic cell is twice as large as the crystal's primitive cell. That folds the bands, so the next band can be the same one, brought from another wavevector.", "The remaining notes are on the crystal's structure and ground state.", "Another structure of this formula, one from the Materials Project in space group R-3, lies 90 meV per atom below the crystal."]}, "run_times": {"this_property": ["r²SCAN+U single point with band energies, 6 runs (20 atoms, 256 k-points, spin-polarised): from 24 s (bands at 1 k-point) to 79 s (bands at 320 k-points) on 16 vCPUs (Intel Xeon), summing to 4.4 min.", "BoltzTraP2, band interpolation and Boltzmann transport (20 atoms, 14 bands, 600 irreducible k-points): 10 s on 4 vCPUs (AMD EPYC).", "Together these used 72 vCPU-minutes."]}}